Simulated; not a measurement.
{"material": "amorphous La₀.₈Al₀.₂O₁.₅ on InGaAs₂", "family": "amorphous insulators on silicon, germanium and other cubic channels", "design": {"channel": "InGaAs2", "host": "La", "guest": "Al", "share": 0.2, "nitrogen": 0}, "what": "one cell of amorphous La₀.₈Al₀.₂O₁.₅", "formula": "Al8La32O60", "method": "Quenched from the melt with the learned potential PET-MAD, which also gave the vibrations, and relaxed with its cell in r²SCAN (our DFT code). The gap with vibrations is from one snapshot, so its difference from the gap at rest is noisy. A gap is at Γ. It passes over one filled level for every 20 anions, and up to as many empty ones that are spread over fewer than ten atoms. The optical permittivity is from r²SCAN in VASP.", "check_against_measurements": {"summary": "This method failed its check, against internal photoemission from one group on 12 channels and photoemission from seven groups on silicon. Between channels, a change in the insulator's conduction edge over the channel's valence edge was 0.68 eV off (root mean square), where 0.5 was allowed and predicting no change gives 0.70. A change of insulator was 0.69 eV off for electrons, against 0.64, and 0.87 for holes, against 0.92. Without silica, both were about twice as far off as predicting no change. Against internal photoemission, the conduction edges of insulators other than silica lay 0.5 eV too low on silicon, on average, and 0.5 eV too high on germanium. Barriers for holes were 0.7 eV too high on average, and Al₂O₃'s and HfO₂'s on silicon 0.9 to 2.3 eV too high. Nine of the alloy channels weren't compared, SiGe among them. The channel's gap, which the barrier for electrons subtracts, is unchecked, as are the density, the permittivity and the bonds.", "properties": {}}, "caveats": ["By our own rule, a cell is partly crystallised if its cations' strongest Bragg peak is over half a perfect crystal's. Glassy ones have 0.15 to 0.4 of it, and some lie between.", "The hybrid's gaps of these glasses can miss those of real films by about 2 eV either way. Silica's is 9.9 eV against a measured 8.9 (Afanas'ev and Stesmans, 2000)."], "quench_ps": 13.8, "partly_crystallised": false, "density_g_cm3": 5.516, "optical_permittivity_zz": 3.853, "gap_ev": {"r2scan": 3.792, "hse06": 4.838, "dielectric_dependent_pbe0": 5.659, "dielectric_dependent_pbe0_with_vibrations": 5.498}, "cations": {"Al": {"anions_around": 4.0, "median_bond_angstrom": 1.768}, "La": {"anions_around": 6.281, "median_bond_angstrom": 2.464}}, "largest_force_left_ev_angstrom": 0.03, "structure_from_learned_potential": {"lattice_angstrom": [[11.791, 0.0, 0.0], [0.0, 11.791, 0.0], [0.0, 0.0, 11.791]], "sites_fractional": [["La", 0.4842, 0.2035, 0.6681], ["La", 0.376, 0.3601, 0.3975], ["O", 0.2984, 0.7547, 0.8478], ["Al", 0.0557, 0.55, 0.9372], ["Al", 0.6611, 0.829, 0.0583], ["O", 0.5365, 0.8809, 0.9909], ["La", 0.133, 0.856, 0.7054], ["Al", 0.2527, 0.623, 0.7956], ["O", 0.0828, 0.5093, 0.279], ["O", 0.4319, 0.5197, 0.0458], ["La", 0.5238, 0.1007, 0.336], ["O", 0.316, 0.9964, 0.9723], ["La", 0.4285, 0.9289, 0.798], ["La", 0.2003, 0.1347, 0.873], ["O", 0.2117, 0.3046, 0.2754], ["O", 0.3521, 0.5398, 0.7215], ["O", 0.3099, 0.2727, 0.0212], ["La", 0.5086, 0.5887, 0.2343], ["O", 0.0561, 0.4569, 0.0566], ["O", 0.3248, 0.8382, 0.5964], ["La", 0.286, 0.0199, 0.5139], ["La", 0.417, 0.8807, 0.1867], ["La", 0.7194, 0.1105, 0.9167], ["O", 0.1482, 0.6464, 0.6903], ["O", 0.2144, 0.4634, 0.4834], ["O", 0.3842, 0.0842, 0.2037], ["O", 0.7241, 0.4602, 0.5081], ["O", 0.5127, 0.3945, 0.2598], ["La", 0.9626, 0.2905, 0.9908], ["O", 0.3199, 0.5406, 0.2932], ["La", 0.4915, 0.6839, 0.9302], ["O", 0.1255, 0.0564, 0.3647], ["Al", 0.0232, 0.0706, 0.4895], ["O", 0.5694, 0.5182, 0.8345], ["Al", 0.6516, 0.3329, 0.5097], ["La", 0.4317, 0.3948, 0.8982], ["La", 0.9239, 0.5593, 0.1752], ["La", 0.04, 0.3336, 0.3964], ["O", 0.515, 0.3791, 0.5561], ["La", 0.8848, 0.8172, 0.9101], ["O", 0.5088, 0.6616, 0.4586], ["O", 0.793, 0.9657, 0.7986], ["La", 0.1785, 0.3949, 0.6847], ["La", 0.085, 0.852, 0.3419], ["La", 0.8183, 0.0377, 0.2087], ["La", 0.7548, 0.4767, 0.8854], ["O", 0.0681, 0.9062, 0.8853], ["O", 0.8244, 0.1859, 0.0842], ["O", 0.6611, 0.242, 0.3916], ["O", 0.9335, 0.7999, 0.7081], ["O", 0.818, 0.271, 0.8501], ["O", 0.6966, 0.2405, 0.6209], ["O", 0.908, 0.1147, 0.3945], ["O", 0.0798, 0.1435, 0.0367], ["O", 0.9929, 0.4109, 0.5852], ["O", 0.507, 0.0194, 0.6139], ["O", 0.9568, 0.5093, 0.8358], ["La", 0.9329, 0.6001, 0.6338], ["Al", 0.7927, 0.5122, 0.3903], ["O", 0.2028, 0.9007, 0.1941], ["O", 0.7063, 0.7081, 0.9795], ["La", 0.3238, 0.6583, 0.5476], ["O", 0.7636, 0.5799, 0.7155], ["O", 0.5275, 0.1043, 0.8423], ["O", 0.4253, 0.9287, 0.3888], ["O", 0.3193, 0.2794, 0.7597], ["La", 0.6867, 0.3226, 0.1753], ["La", 0.543, 0.8487, 0.5363], ["O", 0.6195, 0.1243, 0.1623], ["O", 0.0813, 0.1982, 0.5475], ["O", 0.8183, 0.4389, 0.0692], ["O", 0.8699, 0.4093, 0.3135], ["O", 0.5234, 0.7535, 0.716], ["O", 0.2647, 0.0226, 0.7203], ["O", 0.9139, 0.0458, 0.6136], ["O", 0.1777, 0.6945, 0.417], ["O", 0.1995, 0.5294, 0.8975], ["O", 0.61, 0.7871, 0.1948], ["La", 0.7512, 0.7752, 0.3526], ["La", 0.1938, 0.1171, 0.1908], ["O", 0.7714, 0.9314, 0.0439], ["O", 0.902, 0.8474, 0.2625], ["O", 0.3634, 0.7309, 0.0916], ["O", 0.7526, 0.8779, 0.5585], ["La", 0.9165, 0.2528, 0.6795], ["O", 0.0666, 0.2708, 0.8032], ["La", 0.4637, 0.1398, 0.0326], ["La", 0.7477, 0.0806, 0.5048], ["La", 0.5869, 0.5676, 0.6423], ["Al", 0.8486, 0.9162, 0.6682], ["O", 0.3925, 0.1826, 0.4782], ["O", 0.6841, 0.9745, 0.351], ["O", 0.59, 0.302, 0.9887], ["O", 0.0857, 0.9327, 0.5286], ["Al", 0.1893, 0.558, 0.3643], ["O", 0.8735, 0.6314, 0.435], ["O", 0.7126, 0.5778, 0.2806], ["La", 0.1921, 0.8209, 0.0137], ["La", 0.2457, 0.4391, 0.1249], ["O", 0.0229, 0.6816, 0.0034]]}, "structure_after_r2scan": {"lattice_angstrom": [[12.139, 0.26, 0.054], [0.26, 11.655, 0.012], [0.054, 0.012, 11.966]], "sites_fractional": [["La", 0.495, 0.2037, 0.6606], ["La", 0.3996, 0.3634, 0.3833], ["O", 0.2653, 0.7694, 0.8503], ["Al", 0.0453, 0.5737, 0.9473], ["Al", 0.6243, 0.7833, 0.0619], ["O", 0.5275, 0.854, 0.9717], ["La", 0.0846, 0.9067, 0.6933], ["Al", 0.2088, 0.6602, 0.7756], ["O", 0.1126, 0.5547, 0.2791], ["O", 0.4146, 0.5062, 0.0293], ["La", 0.5382, 0.0735, 0.3261], ["O", 0.3032, 0.0011, 0.9576], ["La", 0.3752, 0.9187, 0.7825], ["La", 0.2153, 0.169, 0.8762], ["O", 0.241, 0.331, 0.2628], ["O", 0.3176, 0.5793, 0.7102], ["O", 0.3207, 0.2634, 0.0297], ["La", 0.5324, 0.5556, 0.18], ["O", 0.0612, 0.4626, 0.0482], ["O", 0.2868, 0.8509, 0.6167], ["La", 0.2929, 0.0273, 0.5133], ["La", 0.3666, 0.8196, 0.2493], ["La", 0.7217, 0.1496, 0.9138], ["O", 0.1082, 0.6942, 0.6773], ["O", 0.248, 0.4884, 0.4725], ["O", 0.3965, 0.0282, 0.2024], ["O", 0.7499, 0.4199, 0.508], ["O", 0.5338, 0.3704, 0.248], ["La", 0.9658, 0.2942, 0.9939], ["O", 0.3555, 0.5538, 0.2755], ["La", 0.4506, 0.6627, 0.9042], ["O", 0.161, 0.1511, 0.3763], ["Al", 0.0431, 0.0851, 0.4203], ["O", 0.5518, 0.4949, 0.8174], ["Al", 0.665, 0.3061, 0.4981], ["La", 0.4626, 0.3457, 0.921], ["La", 0.9353, 0.5694, 0.1842], ["La", 0.0795, 0.3622, 0.4036], ["O", 0.5344, 0.3716, 0.5374], ["La", 0.8899, 0.8034, 0.9192], ["O", 0.5555, 0.68, 0.4837], ["O", 0.776, 0.9695, 0.8461], ["La", 0.1968, 0.4209, 0.6945], ["La", 0.0598, 0.829, 0.3371], ["La", 0.8082, 0.9917, 0.1838], ["La", 0.7371, 0.4873, 0.9068], ["O", 0.0419, 0.905, 0.8882], ["O", 0.8347, 0.1655, 0.0787], ["O", 0.6843, 0.2158, 0.3801], ["O", 0.9, 0.8126, 0.717], ["O", 0.8276, 0.2948, 0.8469], ["O", 0.6947, 0.208, 0.6085], ["O", 0.9474, 0.0204, 0.3306], ["O", 0.1029, 0.165, 0.0437], ["O", 0.0285, 0.4218, 0.5932], ["O", 0.4616, 0.0165, 0.6392], ["O", 0.9212, 0.5904, 0.8745], ["La", 0.9245, 0.6165, 0.6528], ["Al", 0.8086, 0.5006, 0.404], ["O", 0.1799, 0.9091, 0.2143], ["O", 0.6269, 0.6392, 0.0117], ["La", 0.352, 0.6873, 0.5528], ["O", 0.7616, 0.5517, 0.7188], ["O", 0.53, 0.1511, 0.861], ["O", 0.4389, 0.918, 0.4178], ["O", 0.3369, 0.2948, 0.756], ["La", 0.7149, 0.3066, 0.183], ["La", 0.5663, 0.863, 0.5668], ["O", 0.6301, 0.0911, 0.1475], ["O", 0.9672, 0.1991, 0.4853], ["O", 0.8335, 0.4326, 0.0824], ["O", 0.9166, 0.4274, 0.3302], ["O", 0.4935, 0.7509, 0.7117], ["O", 0.2257, 0.0498, 0.7144], ["O", 0.9132, 0.053, 0.6664], ["O", 0.2365, 0.7273, 0.3884], ["O", 0.1607, 0.5495, 0.8612], ["O", 0.5714, 0.7644, 0.2021], ["La", 0.7197, 0.7446, 0.3458], ["La", 0.2251, 0.1376, 0.1842], ["O", 0.7533, 0.8446, 0.068], ["O", 0.8953, 0.77, 0.2602], ["O", 0.3364, 0.737, 0.0831], ["O", 0.7342, 0.9326, 0.5985], ["La", 0.9235, 0.2679, 0.6749], ["O", 0.0712, 0.2908, 0.802], ["La", 0.4799, 0.0399, 0.0278], ["La", 0.8023, 0.0748, 0.4835], ["La", 0.604, 0.5444, 0.6317], ["Al", 0.8236, 0.9458, 0.7107], ["O", 0.4155, 0.1782, 0.4622], ["O", 0.7019, 0.9558, 0.3535], ["O", 0.6368, 0.3304, 0.0045], ["O", 0.0939, 0.9606, 0.492], ["Al", 0.2315, 0.5813, 0.353], ["O", 0.8409, 0.6311, 0.4699], ["O", 0.7257, 0.5494, 0.2871], ["La", 0.1795, 0.8456, 0.019], ["La", 0.2481, 0.4556, 0.1159], ["O", 0.0382, 0.6977, 0.0334]]}, "run_times": ["r²SCAN and HSE06 on the channel's crystal in our DFT code (8 atoms): 279 s on 16 vCPUs (AMD EPYC).", "melt, quench and vibrations of the glass with PET-MAD, 6 runs (100 atoms): 1,351 to 2,062 s each on 4 vCPUs (AMD EPYC).", "r²SCAN relaxation of the glass in our DFT code, 6 runs (100 atoms): 191 to 629 s each on 16 vCPUs (AMD EPYC, Intel Xeon).", "levels of the glass in our DFT code, once with HSE06 and twice with dielectric-dependent PBE0, 6 runs (100 atoms): 270 to 634 s each on 16 vCPUs (AMD EPYC, Intel Xeon).", "melt and quench of the insulator on the channel with PET-MAD, 10 runs (235 atoms): 1,203 to 5,766 s each on 16 vCPUs (AMD EPYC).", "r²SCAN relaxation of the stack in our DFT code, 10 runs (235 atoms): 320 to 634 s each on 16 vCPUs (AMD EPYC, Intel Xeon)."]}